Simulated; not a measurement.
{"pair": "As–Cd", "atomic_numbers": [33, 48], "series": ["Short-range repulsion between As and another atom", "Short-range repulsion between Cd and another atom"], "about": "The energy of two neutral atoms as they're pushed together, over that of the separate atoms in the same method. It sets how an ion scatters and slows in plasma etching, sputtering and implantation. Each value is that of the lowest electronic state found with the nuclei at rest. A real collision can be too fast to stay in that state, and can eject electrons, and in a solid the neighbours change the last few eV.", "method": "All-electron calculations in PySCF, spin-unrestricted, with scalar relativity (spin-free X2C), Gaussian nuclei, density fitting and no spin–orbit coupling. The basis is Dyall's uncontracted all-electron triple-zeta one, to which we added even-tempered diffuse functions, and d and f functions in its gaps. It has no counterpoise correction. Of the functionals, r²SCAN is the main one, and only ωB97M-V has a term for dispersion.", "search": "At each distance r²SCAN searched the spins and the numbers of filled σ, π, δ and φ orbitals, in the like double-zeta basis, with real orbitals and the symmetry C2v. It moved one electron at a time, tried the neighbouring distances' configurations and orbitals, and tried opposite spins on the two atoms. The other methods ranked up to twelve of its configurations within 2 eV of its lowest, in that basis. Its own lowest few and each of theirs were then run in the triple-zeta basis, where each method gives its lowest. They all start from r²SCAN's orbitals, so they can miss a state that it puts higher or lacks, as where Hartree–Fock would part the two spins further, or slide into another of the same symmetry. No solution's stability was tested, so one may be a saddle point, and too high. For each free atom, up to eight within 2 eV were run in every method. A d-block atom was also run from every high-spin filling of its s and d orbitals, and of their hybrids. Under about 100 eV, Hartree–Fock then made a like search of its own for the pair, and gives the lower of its two results. MP2 and CCSD(T) weren't run on that search's states.", "correlated_methods": "CCSD(T) is unrestricted MP2 in the triple-zeta basis, plus the difference between CCSD(T) and MP2 in the double-zeta one, without its highest empty orbitals. For the pair it's the lowest over the configurations that are lowest in r²SCAN, ωB97M-V or MP2. A run with an amplitude over 0.6 has broken down, and isn't counted, for the pair or for an atom. CCSD(T) also needs the same Hartree–Fock determinant in both bases. So under 100 eV it isn't given where a jump in the difference between their MP2 correlation energies suggests otherwise, as at about 0.2% of points. MP2 and CCSD(T) correlate the outer 33 of the 81 electrons, and are given only at distances where a gap still lies between those and the rest. In MP2 tests of four heavy pairs that freeze shallow shells, that raised the repulsion by up to 4% at 20 to 110 eV, and by up to 16% at a few eV.", "formulas": "ZBL, Kr–C and Molière aren't calculations of this pair. They're the general screened Coulomb formulas that simulators of sputtering and implantation use, with the last two on Firsov's screening length, as in SDTrimSP's manual (Mutzke et al., report IPP 2019-02).", "numerical_checks": "A sample of 89 pairs was searched again, about twice as widely. Atoms with open d shells are the hardest to search, and there is one such atom in 39 of those pairs, and two in 14. Of the sample's 1845 distances, the second search was over 0.05 eV lower at 5 (at worst by 0.08 eV, for Mg–La at 2.2 Å, or 4% of its energy of 2.11 eV), and the first at 4 (at worst by 0.12 eV, for Br–Zr at 2 Å, or 7.1% of its energy of -1.67 eV). At 24 test geometries of 12 pairs, a much finer grid, exact integrals on the same density, and dropping fewer nearly dependent functions each moved r²SCAN's repulsion by at most 0.004 eV, and at most 0.7%.", "lab_check": "This sort of pair hasn't been checked against measurements, which we have only for pairs of noble gases. Pairs of noble gases missed our check against 26 curves of 14 pairs, which were fitted to the scattering of fast beams between 1954 and 1974, and mostly come from one review (Leonas, Sov. Phys. Usp. 15, 266 (1973)). At the middles of those curves, from 0.4 to 78 eV, r²SCAN's closest approach is off by a mean 5.4% (the mark was 5%, the signed mean is +3.7% and the worst 13%), CCSD(T)'s by 5.4% and the ZBL formula's by 9.7%. In its changes between pairs, of a mean 0.61 Å, r²SCAN is off by 21% (the mark was a third), with the right sign in 219 of the 222 over 0.1 Å.", "free_atoms_in_r²SCAN": {"As": {"spin": 3, "highest_filled_level_eV": -6.31}, "Cd": {"spin": 0, "highest_filled_level_eV": -5.84}}, "energies_eV": [{"distance_Å": 0.3, "r²SCAN": 9673.3, "LDA": 9649.1, "PBE0": 9667.9, "ωB97M-V": 9673.1, "Hartree–Fock": 9685.8, "ZBL": 9871.7, "Kr–C": 9475.3, "Molière": 10008.1}, {"distance_Å": 0.35, "r²SCAN": 6496.3, "LDA": 6476.7, "PBE0": 6492.1, "ωB97M-V": 6496.8, "Hartree–Fock": 6505.5, "ZBL": 6625.4, "Kr–C": 6359.4, "Molière": 7020.2}, {"distance_Å": 0.4, "r²SCAN": 4583.1, "LDA": 4566.8, "PBE0": 4580.1, "ωB97M-V": 4583.7, "Hartree–Fock": 4592.9, "ZBL": 4601.6, "Kr–C": 4406.1, "Molière": 5079.5}, {"distance_Å": 0.45, "r²SCAN": 3261.4, "LDA": 3248.8, "PBE0": 3259.0, "ωB97M-V": 3261.9, "Hartree–Fock": 3267.5, "ZBL": 3284.9, "Kr–C": 3132.1, "Molière": 3757.6}, {"distance_Å": 0.5, "r²SCAN": 2321.2, "LDA": 2311.3, "PBE0": 2319.6, "ωB97M-V": 2321.9, "Hartree–Fock": 2325.7, "ZBL": 2397.9, "Kr–C": 2274.3, "Molière": 2825.3}, {"distance_Å": 0.6, "r²SCAN": 1269.4, "LDA": 1262.4, "PBE0": 1268.7, "ωB97M-V": 1270.3, "Hartree–Fock": 1273.4, "ZBL": 1346.3, "Kr–C": 1262.2, "Molière": 1653.3}, {"distance_Å": 0.7, "r²SCAN": 755.1, "LDA": 749.4, "PBE0": 754.9, "ωB97M-V": 756.1, "Hartree–Fock": 759.6, "ZBL": 796.6, "Kr–C": 738.4, "Molière": 998.6}, {"distance_Å": 0.8, "r²SCAN": 467.0, "LDA": 462.3, "PBE0": 467.1, "ωB97M-V": 468.0, "Hartree–Fock": 472.2, "MP2": 467.0, "CCSD(T)": 468.1, "ZBL": 490.1, "Kr–C": 449.1, "Molière": 616.5}, {"distance_Å": 0.9, "r²SCAN": 290.0, "LDA": 286.2, "PBE0": 290.3, "ωB97M-V": 291.0, "Hartree–Fock": 295.1, "MP2": 289.8, "CCSD(T)": 291.0, "ZBL": 310.8, "Kr–C": 281.1, "Molière": 386.8}, {"distance_Å": 1.0, "r²SCAN": 179.0, "LDA": 176.1, "PBE0": 179.3, "ωB97M-V": 179.7, "Hartree–Fock": 182.6, "MP2": 178.7, "CCSD(T)": 179.5, "ZBL": 202.2, "Kr–C": 179.8, "Molière": 245.8}, {"distance_Å": 1.1, "r²SCAN": 111.6, "LDA": 109.2, "PBE0": 111.9, "ωB97M-V": 112.3, "Hartree–Fock": 114.5, "MP2": 111.2, "CCSD(T)": 112.0, "ZBL": 134.4, "Kr–C": 116.9, "Molière": 157.8}, {"distance_Å": 1.2, "r²SCAN": 70.52, "LDA": 68.51, "PBE0": 70.89, "ωB97M-V": 71.16, "Hartree–Fock": 73.48, "MP2": 70.17, "CCSD(T)": 70.85, "ZBL": 91.06, "Kr–C": 76.96, "Molière": 102.1}, {"distance_Å": 1.3, "r²SCAN": 45.22, "LDA": 43.48, "PBE0": 45.6, "ωB97M-V": 45.81, "Hartree–Fock": 48.07, "MP2": 44.93, "CCSD(T)": 45.56, "ZBL": 62.81, "Kr–C": 51.17, "Molière": 66.55}, {"distance_Å": 1.4, "r²SCAN": 29.28, "LDA": 27.73, "PBE0": 29.66, "ωB97M-V": 29.83, "Hartree–Fock": 32.07, "MP2": 29.06, "CCSD(T)": 29.65, "ZBL": 44.02, "Kr–C": 34.28, "Molière": 43.63}, {"distance_Å": 1.5, "r²SCAN": 19.02, "LDA": 17.61, "PBE0": 19.37, "ωB97M-V": 19.52, "Hartree–Fock": 21.74, "MP2": 18.9, "CCSD(T)": 19.41, "ZBL": 31.31, "Kr–C": 23.12, "Molière": 28.75}, {"distance_Å": 1.6, "r²SCAN": 12.3, "LDA": 11.02, "PBE0": 12.62, "ωB97M-V": 12.75, "Hartree–Fock": 14.92, "MP2": 12.31, "CCSD(T)": 12.71, "ZBL": 22.57, "Kr–C": 15.67, "Molière": 19.03}, {"distance_Å": 1.8, "r²SCAN": 4.903, "LDA": 3.856, "PBE0": 5.163, "ωB97M-V": 5.269, "Hartree–Fock": 7.218, "MP2": 5.193, "CCSD(T)": 5.343, "ZBL": 12.15, "Kr–C": 7.296, "Molière": 8.433}, {"distance_Å": 2.0, "r²SCAN": 1.706, "LDA": 0.847, "PBE0": 1.907, "ωB97M-V": 2.002, "Hartree–Fock": 3.451, "MP2": 2.25, "CCSD(T)": 2.158, "ZBL": 6.803, "Kr–C": 3.442, "Molière": 3.784}, {"distance_Å": 2.2, "r²SCAN": 0.46, "LDA": -0.26, "PBE0": 0.612, "ωB97M-V": 0.701, "Hartree–Fock": 1.477, "MP2": 0.917, "CCSD(T)": 0.86, "ZBL": 3.929, "Kr–C": 1.641, "Molière": 1.715}, {"distance_Å": 2.4, "r²SCAN": -0.145, "LDA": -0.492, "PBE0": -0.004, "ωB97M-V": 0.077, "Hartree–Fock": 0.598, "MP2": 0.376, "CCSD(T)": 0.288, "ZBL": 2.324, "Kr–C": 0.789, "Molière": 0.784}, {"distance_Å": 2.6, "r²SCAN": -0.377, "LDA": -0.641, "PBE0": -0.261, "ωB97M-V": -0.171, "Hartree–Fock": 0.264, "MP2": 0.152, "CCSD(T)": 0.022, "ZBL": 1.399, "Kr–C": 0.382, "Molière": 0.361}], "closest_approach": {"about": "The turning point of a head-on collision with that energy in the centre-of-mass frame, by interpolating each method's energies.", "values": [{"energy_eV": 1, "distance_Å": {"r²SCAN": 2.093, "LDA": 1.983, "PBE0": 2.122, "ωB97M-V": 2.139, "Hartree–Fock": 2.286, "MP2": 2.18, "CCSD(T)": 2.169, "ZBL": 2.736, "Kr–C": 2.335, "Molière": 2.338}, "formulas'_errors_in_%_of_r²SCAN's_distance": {"ZBL": 30.7, "Kr–C": 11.5, "Molière": 11.7}, "of_the_methods_but_Hartree–Fock": {"spread_in_%_of_r²SCAN's_distance": 9.4, "against_ZBL": "all stop the atoms closer together"}}, {"energy_eV": 3, "distance_Å": {"r²SCAN": 1.896, "LDA": 1.841, "PBE0": 1.911, "ωB97M-V": 1.918, "Hartree–Fock": 2.035, "MP2": 1.932, "CCSD(T)": 1.928, "ZBL": 2.302, "Kr–C": 2.037, "Molière": 2.058}, "formulas'_errors_in_%_of_r²SCAN's_distance": {"ZBL": 21.4, "Kr–C": 7.4, "Molière": 8.5}, "of_the_methods_but_Hartree–Fock": {"spread_in_%_of_r²SCAN's_distance": 4.8, "against_ZBL": "all stop the atoms closer together"}}, {"energy_eV": 10, "distance_Å": {"r²SCAN": 1.646, "LDA": 1.62, "PBE0": 1.653, "ωB97M-V": 1.656, "Hartree–Fock": 1.71, "MP2": 1.648, "CCSD(T)": 1.656, "ZBL": 1.866, "Kr–C": 1.717, "Molière": 1.758}, "formulas'_errors_in_%_of_r²SCAN's_distance": {"ZBL": 13.3, "Kr–C": 4.3, "Molière": 6.8}, "of_the_methods_but_Hartree–Fock": {"spread_in_%_of_r²SCAN's_distance": 2.2, "against_ZBL": "all stop the atoms closer together"}}, {"energy_eV": 30, "distance_Å": {"r²SCAN": 1.394, "LDA": 1.382, "PBE0": 1.397, "ωB97M-V": 1.399, "Hartree–Fock": 1.417, "MP2": 1.393, "CCSD(T)": 1.397, "ZBL": 1.513, "Kr–C": 1.434, "Molière": 1.49}, "formulas'_errors_in_%_of_r²SCAN's_distance": {"ZBL": 8.5, "Kr–C": 2.8, "Molière": 6.8}, "of_the_methods_but_Hartree–Fock": {"spread_in_%_of_r²SCAN's_distance": 1.2, "against_ZBL": "all stop the atoms closer together"}}, {"energy_eV": 100, "distance_Å": {"r²SCAN": 1.124, "LDA": 1.119, "PBE0": 1.124, "ωB97M-V": 1.125, "Hartree–Fock": 1.13, "MP2": 1.123, "CCSD(T)": 1.124, "ZBL": 1.176, "Kr–C": 1.137, "Molière": 1.205}, "formulas'_errors_in_%_of_r²SCAN's_distance": {"ZBL": 4.6, "Kr–C": 1.2, "Molière": 7.2}, "of_the_methods_but_Hartree–Fock": {"spread_in_%_of_r²SCAN's_distance": 0.6, "against_ZBL": "all stop the atoms closer together"}}, {"energy_eV": 300, "distance_Å": {"r²SCAN": 0.893, "LDA": 0.89, "PBE0": 0.893, "ωB97M-V": 0.894, "Hartree–Fock": 0.896, "MP2": 0.893, "CCSD(T)": 0.894, "ZBL": 0.908, "Kr–C": 0.886, "Molière": 0.956}, "formulas'_errors_in_%_of_r²SCAN's_distance": {"ZBL": 1.7, "Kr–C": -0.8, "Molière": 7.0}, "of_the_methods_but_Hartree–Fock": {"spread_in_%_of_r²SCAN's_distance": 0.4, "against_ZBL": "all stop the atoms closer together"}}, {"energy_eV": 1000, "distance_Å": {"r²SCAN": 0.645, "LDA": 0.643, "PBE0": 0.644, "ωB97M-V": 0.645, "Hartree–Fock": 0.645, "ZBL": 0.656, "Kr–C": 0.642, "Molière": 0.7}, "formulas'_errors_in_%_of_r²SCAN's_distance": {"ZBL": 1.7, "Kr–C": -0.3, "Molière": 8.6}, "of_the_methods_but_Hartree–Fock": {"spread_in_%_of_r²SCAN's_distance": 0.2, "against_ZBL": "all stop the atoms closer together"}}, {"energy_eV": 3000, "distance_Å": {"r²SCAN": 0.4622, "LDA": 0.4616, "PBE0": 0.4621, "ωB97M-V": 0.4622, "Hartree–Fock": 0.4625, "ZBL": 0.4641, "Kr–C": 0.4566, "Molière": 0.4893}, "formulas'_errors_in_%_of_r²SCAN's_distance": {"ZBL": 0.4, "Kr–C": -1.2, "Molière": 5.9}, "of_the_methods_but_Hartree–Fock": {"spread_in_%_of_r²SCAN's_distance": 0.1, "against_ZBL": "all stop the atoms closer together"}}]}, "momentum_transfer_cross_section": {"about": "The classical scattering integral of 1 − cos θ over the impact area, at that energy in the centre-of-mass frame, by our own quadrature. A calculated curve counts only where it's positive, so the pair's attraction is left out. The nuclear stopping is the energy that the moving atom loses to one at rest, integrated over the impact area, and so is that area times half its loss in a head-on collision. It's for the elements' mean masses, and leaves out electronic stopping.", "values": [{"energy_eV": 100, "area_Å²": {"r²SCAN": 4.53, "LDA": 4.49, "PBE0": 4.54, "ωB97M-V": 4.54, "Hartree–Fock": 4.59, "MP2": 4.51, "CCSD(T)": 4.53, "ZBL": 5.05, "Kr–C": 4.68, "Molière": 5.18}, "formulas'_errors_in_%_of_r²SCAN's_area": {"ZBL": 11.5, "Kr–C": 3.4, "Molière": 14.5}, "nuclear_stopping": {"As on Cd": {"energy_in_the_laboratory_eV": 167, "eV_Å²": {"r²SCAN": 362.0, "ZBL": 404.0}}, "Cd on As": {"energy_in_the_laboratory_eV": 250, "eV_Å²": {"r²SCAN": 544.0, "ZBL": 606.0}}}}, {"energy_eV": 300, "area_Å²": {"r²SCAN": 2.93, "LDA": 2.92, "PBE0": 2.93, "ωB97M-V": 2.94, "Hartree–Fock": 2.95, "MP2": 2.93, "CCSD(T)": 2.93, "ZBL": 3.08, "Kr–C": 2.93, "Molière": 3.36}, "formulas'_errors_in_%_of_r²SCAN's_area": {"ZBL": 5.2, "Kr–C": -0.1, "Molière": 14.7}, "nuclear_stopping": {"As on Cd": {"energy_in_the_laboratory_eV": 500, "eV_Å²": {"r²SCAN": 704.0, "ZBL": 740.0}}, "Cd on As": {"energy_in_the_laboratory_eV": 750, "eV_Å²": {"r²SCAN": 1060.0, "ZBL": 1110.0}}}}, {"energy_eV": 1000, "area_Å²": {"r²SCAN": 1.63, "LDA": 1.62, "PBE0": 1.63, "ωB97M-V": 1.63, "Hartree–Fock": 1.63, "ZBL": 1.67, "Kr–C": 1.6, "Molière": 1.89}, "formulas'_errors_in_%_of_r²SCAN's_area": {"ZBL": 2.4, "Kr–C": -1.8, "Molière": 16.3}, "nuclear_stopping": {"As on Cd": {"energy_in_the_laboratory_eV": 1666, "eV_Å²": {"r²SCAN": 1300.0, "ZBL": 1330.0}}, "Cd on As": {"energy_in_the_laboratory_eV": 2500, "eV_Å²": {"r²SCAN": 1950.0, "ZBL": 2000.0}}}}, {"energy_eV": 3000, "area_Å²": {"r²SCAN": 0.852, "LDA": 0.849, "PBE0": 0.851, "ωB97M-V": 0.852, "Hartree–Fock": 0.853, "ZBL": 0.872, "Kr–C": 0.842, "Molière": 0.989}, "formulas'_errors_in_%_of_r²SCAN's_area": {"ZBL": 2.4, "Kr–C": -1.2, "Molière": 16.1}, "nuclear_stopping": {"As on Cd": {"energy_in_the_laboratory_eV": 4999, "eV_Å²": {"r²SCAN": 2040.0, "ZBL": 2090.0}}, "Cd on As": {"energy_in_the_laboratory_eV": 7501, "eV_Å²": {"r²SCAN": 3070.0, "ZBL": 3140.0}}}}]}, "electronic_states": {"about": "In r²SCAN. The screening is the energy as a share of the bare nuclei's repulsion. The spin is the excess of electrons with one spin over those with the other, or 2S. Where S² is well over S(S + 1), the determinant mixes several spin states, and its spin needn't be the true ground state's. Other methods' spins are given where their lowest configuration's differs. A dipole is positive if the second atom's end is. The next configuration's energy is over the lowest's, and is given only where one that was run lies within 1 eV. It has to differ in its numbers of σ, π, δ or φ electrons, or of doubly filled orbitals.", "values": [{"distance_Å": 0.3, "screening": 0.127, "electrons": "30 σ, 36 π, 12 δ, 3 φ", "spin": 1, "S²": 0.75, "highest_filled_level_eV": -4.45, "dipole_D": -1.49, "starts_tried": 13}, {"distance_Å": 0.35, "screening": 0.0997, "electrons": "31 σ, 36 π, 12 δ, 2 φ", "spin": 1, "S²": 1.75, "highest_filled_level_eV": -2.36, "dipole_D": -0.71, "spin_in_other_methods": {"LDA": 3, "PBE0": 3, "ωB97M-V": 3, "Hartree–Fock": 3}, "next_configuration_eV": 0.89, "starts_tried": 20}, {"distance_Å": 0.4, "screening": 0.0804, "electrons": "32 σ, 36 π, 12 δ, 1 φ", "spin": 1, "S²": 0.75, "highest_filled_level_eV": -4.31, "dipole_D": -2.05, "starts_tried": 12}, {"distance_Å": 0.45, "screening": 0.0643, "electrons": "33 σ, 36 π, 12 δ", "spin": 1, "S²": 0.75, "highest_filled_level_eV": -1.97, "dipole_D": 1.72, "next_configuration_eV": 0.18, "starts_tried": 11}, {"distance_Å": 0.5, "screening": 0.0509, "electrons": "33 σ, 36 π, 12 δ", "spin": 1, "S²": 0.75, "highest_filled_level_eV": -2.3, "dipole_D": -2.21, "starts_tried": 9}, {"distance_Å": 0.6, "screening": 0.0334, "electrons": "33 σ, 36 π, 12 δ", "spin": 1, "S²": 0.76, "highest_filled_level_eV": -2.33, "dipole_D": -3.13, "starts_tried": 8}, {"distance_Å": 0.7, "screening": 0.0232, "electrons": "33 σ, 36 π, 12 δ", "spin": 1, "S²": 0.75, "highest_filled_level_eV": -2.19, "dipole_D": -1.83, "starts_tried": 8}, {"distance_Å": 0.8, "screening": 0.0164, "electrons": "33 σ, 36 π, 12 δ", "spin": 1, "S²": 0.75, "highest_filled_level_eV": -3.71, "dipole_D": -1.54, "starts_tried": 6}, {"distance_Å": 0.9, "screening": 0.0114, "electrons": "33 σ, 36 π, 12 δ", "spin": 1, "S²": 0.75, "highest_filled_level_eV": -6.45, "dipole_D": -0.52, "starts_tried": 6}, {"distance_Å": 1.0, "screening": 0.00785, "electrons": "33 σ, 36 π, 12 δ", "spin": 1, "S²": 0.76, "highest_filled_level_eV": -6.27, "dipole_D": 0.25, "next_configuration_eV": 0.6, "starts_tried": 6}, {"distance_Å": 1.1, "screening": 0.00538, "electrons": "34 σ, 35 π, 12 δ", "spin": 1, "S²": 0.75, "highest_filled_level_eV": -6.17, "dipole_D": -0.33, "next_configuration_eV": 0.08, "starts_tried": 6}, {"distance_Å": 1.2, "screening": 0.00371, "electrons": "34 σ, 35 π, 12 δ", "spin": 1, "S²": 0.75, "highest_filled_level_eV": -5.91, "dipole_D": 0.22, "next_configuration_eV": 0.56, "starts_tried": 6}, {"distance_Å": 1.3, "screening": 0.00258, "electrons": "34 σ, 35 π, 12 δ", "spin": 1, "S²": 0.75, "highest_filled_level_eV": -5.7, "dipole_D": 0.71, "next_configuration_eV": 0.93, "starts_tried": 6}, {"distance_Å": 1.4, "screening": 0.0018, "electrons": "34 σ, 35 π, 12 δ", "spin": 1, "S²": 0.75, "highest_filled_level_eV": -5.53, "dipole_D": 1.15, "starts_tried": 9}, {"distance_Å": 1.5, "screening": 0.00125, "electrons": "34 σ, 35 π, 12 δ", "spin": 1, "S²": 0.75, "highest_filled_level_eV": -5.38, "dipole_D": 1.56, "starts_tried": 10}, {"distance_Å": 1.6, "screening": 0.000863, "electrons": "34 σ, 35 π, 12 δ", "spin": 1, "S²": 0.76, "highest_filled_level_eV": -5.24, "dipole_D": 1.95, "starts_tried": 10}, {"distance_Å": 1.8, "screening": 0.000387, "electrons": "34 σ, 35 π, 12 δ", "spin": 1, "S²": 0.76, "highest_filled_level_eV": -4.97, "dipole_D": 2.65, "starts_tried": 11}, {"distance_Å": 2.0, "screening": 0.00015, "electrons": "34 σ, 35 π, 12 δ", "spin": 1, "S²": 0.76, "highest_filled_level_eV": -4.72, "dipole_D": 3.2, "spin_in_other_methods": {"Hartree–Fock": 3}, "next_configuration_eV": 0.56, "starts_tried": 13}, {"distance_Å": 2.2, "screening": 4.44e-05, "electrons": "34 σ, 35 π, 12 δ", "spin": 1, "S²": 0.76, "highest_filled_level_eV": -4.5, "dipole_D": 3.59, "spin_in_other_methods": {"Hartree–Fock": 3}, "next_configuration_eV": 0.1, "starts_tried": 15}, {"distance_Å": 2.4, "screening": -1.53e-05, "electrons": "35 σ, 34 π, 12 δ", "spin": 3, "S²": 3.76, "highest_filled_level_eV": -4.56, "dipole_D": 0.36, "spin_in_other_methods": {"LDA": 1}, "next_configuration_eV": 0.28, "starts_tried": 14}, {"distance_Å": 2.6, "screening": -4.3e-05, "electrons": "35 σ, 34 π, 12 δ", "spin": 3, "S²": 3.77, "highest_filled_level_eV": -4.72, "dipole_D": 0.62, "next_configuration_eV": 0.6, "starts_tried": 14}]}, "convergence_with_the_basis": [{"distance_Å": 0.45, "r²SCAN_eV": {"double_zeta": 3293.6, "triple_zeta": 3261.4, "quadruple_zeta": 3256.5}, "triple_over_quadruple_in_%": 0.2}, {"distance_Å": 0.9, "r²SCAN_eV": {"double_zeta": 292.4, "triple_zeta": 290.0, "quadruple_zeta": 289.1}, "triple_over_quadruple_in_%": 0.3}, {"distance_Å": 1.4, "r²SCAN_eV": {"double_zeta": 29.63, "triple_zeta": 29.28, "quadruple_zeta": 29.18}, "triple_over_quadruple_in_%": 0.4}, {"distance_Å": 1.8, "r²SCAN_eV": {"double_zeta": 4.99, "triple_zeta": 4.903, "quadruple_zeta": 4.876}, "triple_over_quadruple_in_%": 0.6}], "against_VASP": {"about": "How close VASP's PAW files can come. These are other runs than those above: r²SCAN without spin and with Fermi smearing of 0.3 eV, for the pair and its atoms, so that both codes treat spin and occupations alike. The values are free energies. VASP had its PBE-made files, a cubic box of 11 Å and the stated cutoff. Its error is against PySCF with all electrons, and includes those of its frozen cores, its overlapping spheres, its cutoff and its box, and that of PySCF's basis. The box's reached 3.5% in tests with Cs, at 3 eV. VASP's error is given as a percentage only where the all-electron repulsion is over 3 eV. A null is a run that didn't converge or finish, as VASP's may not where its spheres overlap far.", "values": [{"distance_Å": 1.0, "all_electrons_eV": 177.8, "VASP_eV": {"As and Cd at 400 eV": 96.65, "As_d and Cd at 400 eV": 191.4, "As_sv_GW and Cd_sv_GW at 900 eV": 182.6}, "error_in_%": {"As and Cd at 400 eV": -45.6, "As_d and Cd at 400 eV": 7.6, "As_sv_GW and Cd_sv_GW at 900 eV": 2.7}}, {"distance_Å": 1.1, "all_electrons_eV": 110.1, "VASP_eV": {"As and Cd at 400 eV": 68.56, "As_d and Cd at 400 eV": 117.7, "As_sv_GW and Cd_sv_GW at 900 eV": 108.6}, "error_in_%": {"As and Cd at 400 eV": -37.7, "As_d and Cd at 400 eV": 6.9, "As_sv_GW and Cd_sv_GW at 900 eV": -1.4}}, {"distance_Å": 1.2, "all_electrons_eV": 69.13, "VASP_eV": {"As and Cd at 400 eV": 49.31, "As_d and Cd at 400 eV": 72.46, "As_sv_GW and Cd_sv_GW at 900 eV": 67.65}, "error_in_%": {"As and Cd at 400 eV": -28.7, "As_d and Cd at 400 eV": 4.8, "As_sv_GW and Cd_sv_GW at 900 eV": -2.1}}, {"distance_Å": 1.3, "all_electrons_eV": 43.86, "VASP_eV": {"As and Cd at 400 eV": 35.34, "As_d and Cd at 400 eV": 44.91, "As_sv_GW and Cd_sv_GW at 900 eV": 43.31}, "error_in_%": {"As and Cd at 400 eV": -19.4, "As_d and Cd at 400 eV": 2.4, "As_sv_GW and Cd_sv_GW at 900 eV": -1.3}}, {"distance_Å": 1.4, "all_electrons_eV": 27.93, "VASP_eV": {"As and Cd at 400 eV": 24.8, "As_d and Cd at 400 eV": 28.08, "As_sv_GW and Cd_sv_GW at 900 eV": 27.86}, "error_in_%": {"As and Cd at 400 eV": -11.2, "As_d and Cd at 400 eV": 0.5, "As_sv_GW and Cd_sv_GW at 900 eV": -0.3}}, {"distance_Å": 1.5, "all_electrons_eV": 17.68, "VASP_eV": {"As and Cd at 400 eV": 16.82, "As_d and Cd at 400 eV": 17.66, "As_sv_GW and Cd_sv_GW at 900 eV": 17.72}, "error_in_%": {"As and Cd at 400 eV": -4.8, "As_d and Cd at 400 eV": -0.1, "As_sv_GW and Cd_sv_GW at 900 eV": 0.2}}, {"distance_Å": 1.6, "all_electrons_eV": 10.97, "VASP_eV": {"As and Cd at 400 eV": 10.91, "As_d and Cd at 400 eV": 11.03, "As_sv_GW and Cd_sv_GW at 900 eV": 11.0}, "error_in_%": {"As and Cd at 400 eV": -0.5, "As_d and Cd at 400 eV": 0.6, "As_sv_GW and Cd_sv_GW at 900 eV": 0.3}}, {"distance_Å": 1.8, "all_electrons_eV": 3.592, "VASP_eV": {"As and Cd at 400 eV": 3.723, "As_d and Cd at 400 eV": 3.741, "As_sv_GW and Cd_sv_GW at 900 eV": 3.597}, "error_in_%": {"As and Cd at 400 eV": 3.6, "As_d and Cd at 400 eV": 4.2, "As_sv_GW and Cd_sv_GW at 900 eV": 0.1}}, {"distance_Å": 2.0, "all_electrons_eV": 0.406, "VASP_eV": {"As and Cd at 400 eV": 0.469, "As_d and Cd at 400 eV": 0.48, "As_sv_GW and Cd_sv_GW at 900 eV": 0.411}}, {"distance_Å": 2.2, "all_electrons_eV": -0.858, "VASP_eV": {"As and Cd at 400 eV": -0.824, "As_d and Cd at 400 eV": -0.823, "As_sv_GW and Cd_sv_GW at 900 eV": -0.852}}]}, "run_times": ["a free atom's levels in PySCF, in r²SCAN and then Hartree–Fock, to choose its frozen core, 2 runs (1 atoms): 3 s each on 16 vCPUs (AMD EPYC, Intel Xeon).", "all-electron runs of a free atom in PySCF: a search of its configurations in r²SCAN, and then LDA, PBE0, ωB97M-V, Hartree–Fock, MP2 and CCSD(T), 2 runs (1 atoms): 17 to 27 s each on 16 vCPUs (AMD EPYC, Intel Xeon).", "all-electron runs of the pair at each distance in PySCF: a search of its configurations in r²SCAN, and then LDA, PBE0, ωB97M-V, Hartree–Fock, MP2 and CCSD(T) (2 atoms): 5,239 s on 32 vCPUs (Intel Xeon).", "a search of the pair's configurations, in all-electron Hartree–Fock in PySCF (2 atoms): 1,288 s on 16 vCPUs (AMD EPYC).", "all-electron r²SCAN single points without spin in PySCF, of the pair and its atoms (2 atoms): 85 s on 16 vCPUs (AMD EPYC)."]}